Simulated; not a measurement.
{"formula": "ZrNbO4", "space_group": "Cmmm", "property": "relaxed structure and formation energy", "method": {"name": "r²SCAN", "program": "dft", "known_error": "On oxides and halides in our tests, it missed measured formation enthalpies by 0.07 eV per atom and volumes by 1% on average. Its competing phases and elements may have used any of our builds. Put on one zero, their energies agreed within 0.13 meV per atom in nine of ten, but about one magnetic run in fifty ended in another state."}, "notes": ["A learned potential took the relaxation's first steps, and DFT finished it. No distortion of lower symmetry was looked for, except any that an order of spins or orbitals brings, so the crystal may be unstable against one.", "The hull is built from a list of measured and predicted phases of these elements, in the same method. Most of those were relaxed by a learned potential and then loosely by DFT, which in a few left the potential's cell as it was.", "In our tests the cohesive energies of 22 transition metals missed by 0.4 eV per atom on average, and a compound carries its elements' errors in proportion.", "A label such as O1 counts that element's sites, in the structure's order.", "The formation energy is relative to ω-Zr (lower in r²SCAN than its usual form), bcc Nb and O₂ molecules.", "Its gap is called direct or indirect in the zone of the magnetic cell, which is twice as large as the crystal's primitive cell and folds its bands.", "r²SCAN can choose the wrong magnetic order, or give one to a crystal that really has none."], "caution": "Some of these results are doubtful; see the notes after them.", "structure": {"cell": {"a": 6.793, "b": 6.861, "c": 3.2}, "sites": [["Zr", "2a", 0, 0, 0], ["Nb", "2c", 0.5, 0, 0.5], ["O", "4h", 0.1993, 0, 0.5], ["O", "4i", 0, 0.3077, 0]], "relaxed_in": "r²SCAN", "before_relaxation": {"source": "a calculated one from the Alexandria database", "space_group": "Cmmm", "cell": {"a": 6.915, "b": 7.002, "c": 3.197}, "sites": [["Zr", "2a", 0, 0, 0], ["Nb", "2c", 0.5, 0, 0.5], ["O", "4h", 0.2002, 0, 0.5], ["O", "4i", 0, 0.3064, 0]]}}, "values": {"formation_energy_eV_per_atom": -3.162, "energy_above_hull_meV_per_atom": 105, "cohesive_energy_eV_per_atom": 7.08, "band_gap_eV": 0.15, "gap_is_direct": false, "least_direct_gap_eV": 0.43, "density_g_per_cm3": 5.52, "volume_Å3_per_atom": 12.43, "magnetic_order": "antiferromagnetic", "kind_of_order_is_decided_in_this_method": true, "net_moment_μB_per_formula_unit": 0.0, "dimensions_of_bonding": 3, "is_polar": false, "nearest_neighbours_Å": {"Nb–O": 2.04, "Zr–O": 2.1}, "neighbours": {"Zr": "6 O (4 at 2.10 and 2 at 2.11 Å) [ZrO₆ octahedron, angles 80 to 100°]", "Nb": "6 O (2 at 2.04 and 4 at 2.07 Å) [NbO₆ octahedron, angles 79 to 101°]", "O1": "1 Nb at 2.04 Å and 2 Zr at 2.10 Å", "O2": "2 Nb at 2.07 Å and 1 Zr at 2.11 Å"}, "shortest_distances_of_other_pairs_Å": {"Zr–Zr": 3.2, "Nb–Nb": 3.2, "Zr–Nb": 3.75}, "lowest_mixture_of_other_formulas": [{"formula": "NbO2", "space_group": "I4_1/a", "share_of_atoms": 0.5, "formation_energy_eV_per_atom": -2.793, "structure_is_from": "the Materials Project"}, {"formula": "ZrO2", "space_group": "P2_1/c", "share_of_atoms": 0.5, "formation_energy_eV_per_atom": -3.742, "structure_is_from": "the Materials Project"}], "energy_above_that_mixture_meV_per_atom": 105}, "notes_on_the_results": {"notes": ["Through its 6 O, Zr shares edges with 2 Zr, and corners with 8 Nb. Through its 6 O, Nb shares edges with 2 Nb, and corners with 8 Zr.", "Another structure of this formula, one from the Materials Project in space group C2/c, lies 26 meV per atom below the crystal. That structure has a formation energy of −3.187 eV per atom and 11.3 Å³ per atom, and is listed with 12 atoms in its primitive cell. On its own mesh of k-points, that structure's gap is 0.3 eV in r²SCAN (a full calculation may find another magnetic order, and a gap that differs by about 1 eV).", "In its magnetic order, a distortion strains the crystal by up to 0.8% and shifts atoms by up to 0.05 Å, which is averaged out in the structure that is given.", "Without a U, the gap in r²SCAN of a compound with moments on an open d shell can be several times too narrow."]}, "run_times": {"relaxation_and_ground_state": ["The learned potential PET-MAD, first guess at the structure, which DFT may not use (6 atoms): 14 s on 4 vCPUs (AMD EPYC).", "r²SCAN single point, 14 runs: from 7 s (6 atoms, 128 k-points, spin-polarised) to 25 s (6 atoms, 1,152 k-points, spin-polarised) on 4 vCPUs (Intel Xeon), summing to 3.3 min.", "r²SCAN single point, 12 runs (spin-polarised): from 8 s (12 atoms, 192 k-points, light settings) to 86 s (24 atoms, 288 k-points) on 16 vCPUs (Intel Xeon), summing to 5.2 min.", "r²SCAN relaxation, 8 runs (spin-polarised): from 10 s (6 atoms, 512 k-points, 6 steps) to 1.9 min (24 atoms, 120 k-points, 8 steps) on 16 vCPUs (Intel Xeon), summing to 5.7 min.", "r²SCAN single point with band energies, 3 runs (12 atoms, 576 k-points, spin-polarised): from 27 s (bands at 24 k-points) to 42 s (bands at 227 k-points) on 16 vCPUs (Intel Xeon), summing to 1.7 min.", "Together these used 3.6 vCPU-hours."]}}